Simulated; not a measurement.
{"formula": "RbTeF6", "space_group": "R-3m", "property": "a calculation that gave no result", "of": {"calculation": "magnetocrystalline anisotropy", "settings": {"functional": "r2SCAN", "self-consistent": false}}, "method": {"name": "magnetocrystalline anisotropy, for the crystal as relaxed in r²SCAN", "program": "dft"}, "notes": ["The remaining notes are on the crystal's structure and ground state.", "r²SCAN can choose the wrong magnetic order, or give one to a crystal that really has none."], "caution": "The crystal's structure or ground state is in some doubt; see the notes after the results.", "structure": {"cell": {"a": 7.852, "c": 7.791}, "sites": [["Rb", "3a", 0, 0, 0], ["Te", "3b", 0, 0, 0.5], ["F", "18h", 0.1156, 0.8844, 0.6502]], "relaxed_in": "r²SCAN", "starting_structure": "a calculated one from the Alexandria database"}, "ground_state": {"method": "r²SCAN", "program": "dft", "energy_above_hull_meV_per_atom": 67, "magnetic_order": "ferromagnetic", "kind_of_order_is_decided_in_this_method": false}, "notes_on_the_results": {"notes": ["The anisotropy is not settled, since second variation couldn't be solved, and self-consistent runs alone aren't made for an order of so low a symmetry. The finest k-mesh has 125 points, with a smearing of 0.05 eV.", "The remaining notes are on the crystal's structure and ground state.", "The crystal's relaxation began in space group C2/m with 8 atoms in the primitive cell, and ended within 0.03 Å of the higher symmetry of space group R-3m.", "The magnetic order is undecided, since a rougher run with opposed spins, which are slight within the atomic spheres, ended near or below parallel spins and wasn't followed up.", "In r²SCAN, a gap as narrow as this crystal's is often half the real one, or less.", "By the formula's charges, its Te has a partly filled s shell, so in the real crystal those ions may split into two valences, and have no moments. In our tests the lowest forms of BaBiO₃, SrBiO₃ and BiO₂ had two Bi sites and no moments."]}, "run_times": {"this_calculation": ["r²SCAN single point with force-theorem magnetic anisotropy, stopped by an error (8 atoms, 5×5×5 k-mesh, spin-polarised): 10 s on 16 vCPUs (AMD EPYC).", "r²SCAN single point (8 atoms, 5×5×5 k-mesh, spin-polarised): 6 s on 4 vCPUs (AMD EPYC).", "pymatgen, Ewald sums of magnetic dipoles: 1 s on 4 vCPUs (AMD EPYC).", "Together these used 3.1 vCPU-minutes."]}}